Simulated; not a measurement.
{"series": "Mo(N(CH3)2)4* + H* → Mo(N(CH3)2)3* + HN(CH3)2* on Mo(321)", "what_changes": "the layer that covers the face", "about": "These values are gathered from the members' own records, and the series may have further members that aren't given here. A pair of members is compared in the methods that have both. The methods disagree on it if two put it in opposite orders, each by more than any stated margin, and it's otherwise too close to tell if one is within that margin. Signs are counted likewise. A percentage is null where the mean size is within the margin. Agreement between methods doesn't show that they're right.", "quantities": [{"quantity": "the top above the reactants, in eV", "methods_and_checks": ["Plane-wave PAW DFT. rev-vdW-DF2 made the structures and vibrations, from starts that learned potentials proposed, and r²SCAN+rVV10, optB88-vdW and RPBE are single points on those structures. optB88-vdW is close kin to rev-vdW-DF2, so their agreement shows little. RPBE has no dispersion, so it binds large fragments too weakly, to the slab and to each other. A star marks what is adsorbed. Energies are electronic, with no zero-point energy unless they say so. PET-MAD ran with D3 dispersion. A covered cell keeps its whole layer, and no barrier to getting through that is counted. Against 15 barriers of small molecules on Ru, Rh, Ir and NiAl, derived from measurements (three are those of functionals that match molecular beams, one of them RPBE), the mean absolute error was 0.41 eV (46% of the mean size) in rev-vdW-DF2, 0.50 (55%) in r²SCAN+rVV10, 0.35 (39%) in optB88-vdW and 0.16 (18%) in RPBE. On average rev-vdW-DF2 put the 7 from the gas 0.56 eV (77%) too low, the 5 splittings on the surface 0.29 eV (31%) too low and the 3 recombinations 0.28 eV (22%) too high. In rev-vdW-DF2, 29 differences between them of over 0.2 eV (0.87 on average) were 58% off, and 86% had the right sign. So rev-vdW-DF2 missed our pass mark (0.2 eV and 25%, with differences under 50% off and 85% right in sign). RPBE met it. Trends between faces are barely tested. No measured case had a halogen, a precursor or a large ligand, or was on Mo or a silicide. That check is of clean faces. Among spectators only two values were checked, water's binding among O on Ru and CO's barrier to burning among O on Rh (with 0.44 of a layer, against the measured 0.5), and the mean absolute error was 0.18 eV (20% of the mean size) in rev-vdW-DF2, 0.33 (37%) in r²SCAN+rVV10, 0.18 (21%) in optB88-vdW and 0.27 (30%) in RPBE. These are too few for a pass."], "members": [{"member": "none", "note": "On the lowest proposed path DFT couldn't converge this step's saddle, so the barrier is only an estimate, which may be too high or too low.", "r²SCAN+rVV10": 1.05, "optB88-vdW": 0.86, "RPBE": 0.81}, {"member": "H*, 18 in the cell, or 10.8 a nm²", "note": "On the lowest proposed path DFT couldn't converge this step's saddle, so the barrier is only an estimate, which may be too high or too low. Its own record lists doubts.", "rev-vdW-DF2": 1.02, "r²SCAN+rVV10": 1.16, "optB88-vdW": 1.09, "RPBE": 1.21}]}]}